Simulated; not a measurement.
{"formula": "Sc5Al3C4", "space_group": "P4/mbm", "property": "electric field gradients and quadrupole couplings", "method": {"name": "r²SCAN", "program": "dft", "known_error": "In our tests on 74 crystals, 83 quadrupole couplings of various elements lay typically 10% from the measured ones, and within 25% four times in five, though small ones can be far off."}, "notes": ["The gradients are for atoms at rest. Vzz is the tensor's principal value of largest size. A coupling is the size of eQVzz/h, for the isotope's tabulated quadrupole moment Q (Stone, IAEA, INDC(NDS)-0833, 2021). A site's number counts its element's sites in the structure's order."], "caution": "Some of these results are doubtful; see the notes after them.", "values": {"sites": {"Sc1": {"Vzz_1e21_V_per_m2": -3.99, "asymmetry": 0.18, "isotope": "45Sc", "quadrupole_coupling_size_MHz": 21.2, "highest_NQR_line_MHz": 4.53}, "Sc2": {"Vzz_1e21_V_per_m2": 2.1, "asymmetry": 0.08, "isotope": "45Sc", "quadrupole_coupling_size_MHz": 11.2, "highest_NQR_line_MHz": 2.39}, "Al1": {"Vzz_1e21_V_per_m2": 1.76, "asymmetry": 0.0, "Vzz_axis": "along c (towards a neighbouring Al)", "isotope": "27Al", "quadrupole_coupling_size_MHz": 6.25, "highest_NQR_line_MHz": 1.88}, "Al2": {"Vzz_1e21_V_per_m2": 4.37, "asymmetry": 0.27, "Vzz_axis": "at right angles to c", "isotope": "27Al", "quadrupole_coupling_size_MHz": 15.5, "highest_NQR_line_MHz": 4.58}, "C1": {"Vzz_1e21_V_per_m2": -1.14, "asymmetry": 0.86}, "C2": {"Vzz_1e21_V_per_m2": 1.15, "asymmetry": 0.57}}}, "structure": {"cell": {"a": 10.289, "c": 3.305}, "sites": [["Sc", "2c", 0, 0.5, 0.5], ["Sc", "8i", 0.049, 0.2369, 0], ["Al", "2b", 0, 0, 0.5], ["Al", "4h", 0.2029, 0.7029, 0.5], ["C", "4g", 0.1244, 0.6244, 0], ["C", "4h", 0.3411, 0.8411, 0.5]], "relaxed_in": "r²SCAN", "starting_structure": "a guess, made by putting other elements into another crystal's structure, and relaxing or resizing it with learned potentials"}, "ground_state": {"method": "r²SCAN", "program": "dft", "energy_above_hull_meV_per_atom": 0, "magnetic_order": "none"}, "notes_on_the_results": {"notes": ["By Löwdin's projections, Al1's p orbital along the axis of Vzz holds 0.81 electrons, and the two across it 0.97 each on average; Al2's p orbital along the axis of Vzz holds 0.72 electrons, and the two across it 0.61 each on average. These counts move charge from anions to cations, so they compare only between sites with like neighbours, and to about 0.03 electron. In our tests an imbalance of under 0.2 electron followed the gradient poorly.", "At Sc1, Sc2, C1 and C2, a coarser mesh of k-points may change the gradient by up to a quarter, or by 0.04 × 10²¹ V/m² where it is small.", "Where the asymmetry is near 1, Vzz's sign and axis say little."]}, "run_times": {"this_property": ["r²SCAN single point with electric field gradients, 2 runs (24 atoms): 7 s (550 k-points) and 12 s (256 k-points) on 16 vCPUs (AMD EPYC).", "r²SCAN single point (24 atoms, 256 k-points): 14 s on 16 vCPUs (AMD EPYC).", "Together these used 8.8 vCPU-minutes."]}}